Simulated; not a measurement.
{"formula": "GaAl4P5", "space_group": "Imm2", "property": "band gap under pressure", "method": {"name": "r²SCAN, from cells of slightly less and more volume with the shape and atoms relaxed, at 0 K", "program": "dft", "known_error": "In our tests of r²SCAN on nine mostly stiff crystals without moments, the gap's dE/d ln V was on average 1.0 eV from the measured one and its dE/dP 7 meV per GPa, though a soft crystal's error per GPa can be many times that."}, "notes": ["The remaining notes are on the crystal's structure and ground state.", "The gap in r²SCAN is typically 20 to 30% too narrow, by our tests."], "structure": {"cell": {"a": 3.872, "b": 19.351, "c": 5.47}, "sites": [["Ga", "2a", 0, 0, 0], ["Al", "4d", 0, 0.1998, 0.0001], ["Al", "4d", 0, 0.4002, 0], ["P", "2b", 0, 0.5, 0.7496], ["P", "4d", 0, 0.0998, 0.7497], ["P", "4d", 0, 0.3, 0.7501]], "relaxed_in": "r²SCAN", "starting_structure": "a guess, made by putting other elements into another crystal's structure, and relaxing or resizing it with learned potentials"}, "values": {"gap_slope_with_pressure_meV_per_GPa": -20.1, "gap_slope_with_log_volume_eV": 1.81, "least_direct_gap_slope_with_log_volume_eV": 1.85, "hydrostatic_bulk_modulus_GPa": 90.1}, "ground_state": {"method": "r²SCAN", "program": "dft", "energy_above_hull_meV_per_atom": 2, "band_gap_eV": 1.91, "magnetic_order": "none"}, "notes_on_the_results": {"notes": ["With 2% less and more volume (steps of 0.02 in ln V), and the shape and atoms relaxed, the pressure changes by +1.88 and −1.73 GPa, which is a bulk modulus of 90.1 GPa. Each 1% of volume changes a by 0.34%, b by 0.34% and c by 0.32%.", "The r²SCAN gap changes by −37 meV when squeezed and by +35 meV when stretched, so dE/d ln V is 1.81 eV and dE/dP is −20.1 meV per GPa.", "The least direct gap changes by −38 meV when squeezed and by +36 meV when stretched, so its dE/d ln V is 1.85 eV and its dE/dP is −20.6 meV per GPa."]}, "run_times": {"this_property": ["r²SCAN relaxation in a fixed cell, 6 runs (10 atoms, 240 k-points): from 4 s (1 step) to 23 s (4 steps) on 16 vCPUs, summing to 58 s.", "r²SCAN single point with band energies, 3 runs (10 atoms, bands at 38 k-points): from 7 s (48 k-points) to 7 s (40 k-points) on 4 vCPUs (AMD EPYC), summing to 21 s.", "Together these used 17 vCPU-minutes."]}}